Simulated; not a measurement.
{"formula": "CsAgNpBr5", "space_group": "C2/c", "property": "electric field gradients and quadrupole couplings", "method": {"name": "r²SCAN+U (U = 1 eV on Np)", "program": "dft", "known_error": "In our tests on 74 crystals, none a known magnet or with a U, 83 quadrupole couplings lay typically 10% from the measured ones, but small ones can be far off, and in four salts with nearly degenerate d orbitals Fe's Mössbauer splittings were mostly 1.6 to 3 times too large."}, "notes": ["The gradients are for atoms at rest. Vzz is the tensor's principal value of largest size. A coupling is the size of eQVzz/h, for the isotope's tabulated quadrupole moment Q (Stone, IAEA, INDC(NDS)-0833, 2021). A site's number counts its element's sites in the structure's order.", "Spin–orbit coupling is left out, which can move the gradients at and beside Np. In our tests it moved some heavy elements' by next to nothing, and Bi's in Bi₂Se₃ by over half.", "The gradients are those of the magnetic state, whose order, uneven filling of the orbitals or slight distortion can give a site a gradient or an asymmetry that the structure's symmetry forbids. Where it makes a site's atoms differ, the largest is given. An NQR line leaves out the hyperfine field of that order, which would split it.", "The remaining notes are on the crystal's structure and ground state.", "The ground state's moments on neptunium are the spins alone, without the orbital moments that spin–orbit coupling brings. The real moments on neptunium, and their order, may be quite different, or they may vanish.", "With spin–orbit coupling a gap in r²SCAN+U is usually too narrow, so it needn't be nearer the real one than the gap without.", "r²SCAN+U can choose the wrong magnetic order, or give one to a crystal that really has none."], "caution": "Some of these results are doubtful; see the notes after them.", "values": {"sites": {"Cs": {"Vzz_1e21_V_per_m2": 5.95, "asymmetry": 0.47, "isotope": "133Cs", "quadrupole_coupling_size_MHz": 0.494, "highest_NQR_line_MHz": 0.103}, "Ag": {"Vzz_1e21_V_per_m2": -2.98, "asymmetry": 0.54}, "Np": {"Vzz_1e21_V_per_m2": null}, "Br1": {"Vzz_1e21_V_per_m2": 11.9, "asymmetry": 0.49, "Vzz_axis": "along c", "isotope": "79Br", "quadrupole_coupling_size_MHz": 89.1, "highest_NQR_line_MHz": 46.3}, "Br2": {"Vzz_1e21_V_per_m2": 12.7, "asymmetry": 0.36, "Vzz_axis": "at 21° to its shortest bond (to Ag)", "isotope": "79Br", "quadrupole_coupling_size_MHz": 94.9, "highest_NQR_line_MHz": 48.4}, "Br3": {"Vzz_1e21_V_per_m2": 14.0, "asymmetry": 0.37, "Vzz_axis": "at 15° to its shortest bond (to Ag)", "isotope": "79Br", "quadrupole_coupling_size_MHz": 104, "highest_NQR_line_MHz": 53.4}}}, "structure": {"cell": {"a": 9.515, "b": 13.143, "c": 10.857, "beta": 109.79}, "sites": [["Cs", "4e", 0, 0.3548, 0.25], ["Ag", "4e", 0, 0.6879, 0.25], ["Np", "4a", 0, 0, 0], ["Br", "4e", 0, 0.0798, 0.25], ["Br", "8f", 0.1087, 0.2017, 0.5938], ["Br", "8f", 0.1957, 0.4276, 0.9424]], "relaxed_in": "r²SCAN+U (U = 1 eV on Np)", "starting_structure": "a calculated one from the Alexandria database"}, "ground_state": {"method": "r²SCAN+U", "program": "dft", "energy_above_hull_meV_per_atom": 39, "magnetic_order": "antiferromagnetic"}, "notes_on_the_results": {"notes": ["In 10²¹ V/m², Vzz comes out as +12.7 (asymmetry 0.83) at Np. That isn't given as a value, since the f shell may be partly filled, and this calculation can't be relied on for which of its orbitals are filled.", "By Löwdin's projections, Br1's p orbital along the axis of Vzz holds 1.69 electrons, and the two across it 1.83 each on average; Br2's p orbital along the axis of Vzz holds 1.76 electrons, and the two across it 1.84 each on average; Br3's p orbital along the axis of Vzz holds 1.75 electrons, and the two across it 1.85 each on average. These counts move charge from anions to cations, so they compare only between sites with like neighbours, and to about 0.03 electron. In our tests an imbalance of under 0.2 electron followed the gradient poorly.", "Where the asymmetry is near 1, Vzz's sign and axis say little.", "The remaining notes are on the crystal's structure and ground state.", "The electrons with a U may settle in several states, and this is the lowest that a search found in this cell."]}, "run_times": {"this_property": ["r²SCAN+U single point with electric field gradients (16 atoms, 63 k-points, spin-polarised): 68 s on 16 vCPUs (Intel Xeon).", "r²SCAN+U single point (16 atoms, 63 k-points, spin-polarised): 61 s on 16 vCPUs (Intel Xeon).", "Together these used 34 vCPU-minutes."]}}